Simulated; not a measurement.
{"formula": "PtSe2", "space_group": "P-3m1", "property": "the optical frequencies, with the atoms that move in each", "method": {"name": "lattice dynamics at Γ, starting from the crystal as relaxed in PBE+D3", "program": "our DFT code", "run_in": "PBE+D3", "as_run": ["Our DFT code calculated the vibrations at Γ by perturbation theory in PBE+D3, for the relaxed crystal."], "in_general": "The harmonic frequencies at the zone centre of the primitive cell are calculated in the ground state's own method and magnetic order, for a metal or an insulator. They leave out the longitudinal shift, anharmonicity and the rest of the zone, so they can't show that a crystal is stable. Against 15 or more crystals' measurements, r²SCAN's and HSE06's highest frequency was typically 2 or 3% off, more if soft. Our DFT code gives the force constants, or VASP the forces on displaced atoms, from which our own scripts take them. The scripts impose the crystal's symmetry and the acoustic sum rule, and find the modes."}, "notes": ["Our DFT code calculated the vibrations at Γ by perturbation theory in PBE+D3, for the relaxed crystal."], "structure": {"cell": {"a": 3.772, "c": 4.826}, "sites": [["Pt", "1a", 0, 0, 0], ["Se", "2d", "1/3", "2/3", 0.2652]], "relaxed_in": "PBE+D3", "starting_structure": "a measured one from the Crystallography Open Database"}, "values": {"lowest_optical_vibration_at_Γ_in_cm⁻¹": 160, "highest_vibration_at_Γ_without_the_longitudinal_shift_in_cm⁻¹": 217}, "notes_on_the_results": {"notes": ["Optical vibrations at Γ in cm⁻¹, each with the element that has the largest share of its kinetic energy: 160 (×2, 100% Se), 204 (100% Se), 212 (×2, 55% Se), 217 (55% Se).", "Each element's frequency in cm⁻¹, if one of its atoms moved in every primitive cell, all in step, with the other atoms held, as a root mean square over sites and directions: Pt 143 and Se 168. That leaves out the forces between an atom and its own copies, the nearest 3.8 Å away, so an atom that moved alone could be far faster. The root mean square of all the frequencies at Γ, with the three acoustic ones as zero, is 160 cm⁻¹."]}, "run_times": {"this_calculation": ["Our DFT code, PBE+D3 DFPT Γ-point phonons with their ground state (3 atoms, 3,888 k-points): 33 s on 16 vCPUs (AMD EPYC)."]}}